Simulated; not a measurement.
{"formula": "TiPd2Cu", "space_group": "P4/mmm", "property": "relaxed structure and formation energy", "method": {"name": "r²SCAN", "program": "dft", "known_error": "On alloys and other crystals with few anions or none in our tests, it missed measured formation enthalpies by 0.05 eV per atom and volumes by 1.5% on average. Its competing phases and elements may have used any of our builds. Put on one zero, their energies agreed within 0.13 meV per atom in nine of ten, but about one magnetic run in fifty ended in another state."}, "notes": ["A learned potential took the relaxation's first steps, and DFT finished it. No distortion of lower symmetry was looked for, except any that an order of spins or orbitals brings, so the crystal may be unstable against one.", "The hull is built from a list of measured and predicted phases of these elements, in the same method. Most of those were relaxed by a learned potential and then loosely by DFT, which in a few left the potential's cell as it was.", "In our tests the cohesive energies of 22 transition metals missed by 0.4 eV per atom on average, and a compound carries its elements' errors in proportion.", "The states at the Fermi level are averaged over about 0.1 eV.", "The formation energy is relative to ω-Ti (lower in r²SCAN than its usual form), fcc Pd (ferromagnetic in r²SCAN, unlike the real metal; the moments lower that metal by about 10 meV per Pd atom) and fcc Cu."], "values": {"formation_energy_eV_per_atom": -0.472, "energy_above_hull_meV_per_atom": 60, "cohesive_energy_eV_per_atom": 4.67, "band_gap_eV": 0.0, "states_at_fermi_level_per_eV_per_atom": 0.44, "unenhanced_sommerfeld_coefficient_mJ_per_K2_per_mol_of_atoms": 1.03, "density_g_per_cm3": 9.39, "volume_Å3_per_atom": 14.34, "magnetic_order": "none", "dimensions_of_bonding": 3, "is_polar": false, "nearest_neighbours_Å": {"Pd–Cu": 2.65, "Ti–Pd": 2.68}, "neighbours": {"Ti": "8 Pd at 2.68 Å, 2 Cu at 2.76 Å and 4 Ti at 3.22 Å", "Pd": "4 Cu at 2.65 Å, 4 Ti at 2.68 Å and 2 Pd at 2.71 and 2.81 Å", "Cu": "8 Pd at 2.65 Å and 2 Ti at 2.76 Å"}, "shortest_distances_of_other_pairs_Å": {"Cu–Cu": 3.22}, "lowest_mixture_of_other_formulas": [{"formula": "Ti2Pd3Cu", "space_group": "P4mm", "share_of_atoms": 0.5, "formation_energy_eV_per_atom": -0.566, "structure_is_by_analogy": true}, {"formula": "TiPd3", "space_group": "P6_3/mmc", "share_of_atoms": 0.333, "formation_energy_eV_per_atom": -0.658, "structure_is_from": "the Materials Project"}, {"formula": "Cu", "share_of_atoms": 0.167}], "energy_above_that_mixture_meV_per_atom": 30}, "structure": {"cell": {"a": 3.223, "c": 5.52}, "sites": [["Ti", "1a", 0, 0, 0], ["Pd", "2h", 0.5, 0.5, 0.2543], ["Cu", "1b", 0, 0, 0.5]], "relaxed_in": "r²SCAN", "before_relaxation": {"source": "a calculated one from the Alexandria database", "space_group": "P4/mmm", "cell": {"a": 3.258, "c": 5.564}, "sites": [["Ti", "1a", 0, 0, 0], ["Pd", "2h", 0.5, 0.5, 0.2531], ["Cu", "1b", 0, 0, 0.5]]}}, "notes_on_the_results": {"notes": ["The crystal lies 60 meV per atom above another structure of this formula, one from Alexandria in space group I4/mmm. That structure has a formation energy of −0.532 eV per atom and 14.1 Å³ per atom, and is listed with 4 atoms in its primitive cell. On its own mesh of k-points, that structure's gap is zero in r²SCAN.", "No lower state came from starting with parallel or opposed spins."]}, "run_times": {"relaxation_and_ground_state": ["The learned potential PET-MAD, first guess at the structure, which DFT may not use (4 atoms): 6 s on 4 vCPUs (AMD EPYC).", "r²SCAN single point, 9 runs: from 5 s (4 atoms, 576 k-points, light settings) to 17 s (8 atoms, 288 k-points, spin-polarised, light settings) on 4 vCPUs (Intel Xeon), summing to 87 s.", "r²SCAN relaxation (4 atoms, 640 k-points, 5 steps): 8 s on 4 vCPUs (Intel Xeon).", "r²SCAN relaxation (4 atoms, 3,600 k-points, 4 steps): 10 s on 16 vCPUs (Intel Xeon).", "r²SCAN single point with band energies (4 atoms, 720 k-points, bands at 333 k-points): 8 s on 4 vCPUs (Intel Xeon).", "Together these used 9.9 vCPU-minutes."]}}